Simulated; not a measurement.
{"material": "amorphous Sb₄₂As₁₉Se₃₉", "nominal_atomic_percent": {"As": 19.0, "Sb": 42.0, "Se": 39.0}, "how_its_cells_were_made": "A learned potential (a NEP) cooled 6 melts of about 100 atoms (starting temperature 1200 K) at 0.7 K/ps, under 0.3 GPa, and another, PET-MAD, annealed them. VASP, in r²SCAN+rVV10 without spin, then relaxed each glass's atoms and volume at 0 K. The melts were cooled under a load, which was chosen to bring six trial glasses near their measured densities. So fast a quench leaves more disorder than a real glass has, and the composition may really crystallise or unmix.", "cell": "Number 6 of 6. One cell's values scatter about the glass's.", "atoms_in_the_cell": {"As": 19, "Sb": 43, "Se": 40}, "structure": {"method": "A learned potential's quench, last relaxed in r²SCAN+rVV10 by our DFT code.", "cubic_cell_side_angstrom": 14.424, "positions_angstrom": {"As": [[4.19, 3.87, 5.55], [6.24, 8.93, 9.03], [12.32, 6.3, 5.91], [0.06, 4.2, 5.41], [14.32, 10.27, 11.91], [11.4, 10.22, 3.83], [12.29, 3.01, 5.81], [11.08, 13.58, 1.73], [6.94, 4.72, 0.4], [0.34, 4.5, 3.09], [12.4, 0.58, 5.14], [3.84, 10.56, 6.15], [9.58, 1.61, 6.66], [9.15, 1.54, 14.06], [3.6, 8.09, 6.72], [1.87, 6.35, 6.12], [10.97, 13.99, 6.9], [9.63, 7.46, 3.22], [9.62, 11.76, 0.94]], "Sb": [[7.87, 13.23, 9.98], [11.36, 4.35, 8.73], [10.1, 7.79, 6.35], [10.21, 3.83, 0.63], [1.81, 13.18, 0.07], [14.41, 10.69, 9.18], [9.38, 2.33, 9.72], [7.48, 10.16, 4.32], [9.47, 8.2, 0.62], [4.28, 4.73, 3.04], [1.84, 4.16, 9.27], [1.3, 13.03, 4.11], [4.35, 13.77, 11.88], [2.07, 2.21, 5.36], [12.59, 14.34, 9.07], [7.23, 12.92, 1.24], [2.23, 13.83, 8.9], [4.81, 6.35, 0.17], [3.79, 7.86, 9.43], [8.9, 5.82, 13.39], [12.19, 6.55, 3.23], [12.89, 7.92, 11.64], [12.74, 14.03, 14.04], [7.01, 1.18, 7.23], [10.41, 11.92, 12.79], [6.78, 2.51, 13.22], [6.28, 7.84, 6.51], [9.16, 10.54, 9.63], [6.24, 2.38, 4.7], [6.22, 12.9, 6.52], [0.62, 6.17, 14.3], [7.69, 6.8, 9.82], [2.36, 9.17, 12.41], [2.23, 2.51, 11.74], [6.3, 9.83, 12.89], [8.25, 5.13, 3.56], [12.99, 2.99, 11.86], [10.02, 1.19, 4.02], [4.66, 0.41, 3.22], [14.17, 8.22, 6.13], [12.91, 11.11, 14.05], [6.64, 5.18, 7.57], [2.04, 6.54, 3.47]], "Se": [[12.64, 3.38, 0.01], [2.76, 1.98, 2.53], [0.7, 6.47, 11.73], [5.58, 12.55, 9.04], [7.71, 3.8, 11.06], [1.9, 8.4, 0.42], [3.08, 4.65, 13.74], [4.29, 5.3, 9.54], [10.91, 1.34, 11.61], [13.25, 8.96, 2.96], [4.55, 1.79, 10.85], [7.49, 1.12, 1.49], [8.97, 5.11, 6.17], [5.42, 7.44, 12.28], [6.07, 6.59, 3.78], [0.09, 13.63, 7.41], [10.13, 7.37, 8.96], [8.14, 11.13, 6.66], [9.5, 9.57, 12.09], [2.5, 11.14, 9.54], [11.63, 5.07, 11.23], [3.99, 10.98, 13.56], [11.48, 11.62, 9.77], [2.61, 11.94, 2.21], [13.33, 2.59, 8.76], [6.95, 9.21, 0.93], [1.0, 0.14, 11.07], [2.83, 2.17, 7.98], [3.43, 14.09, 5.46], [11.75, 10.15, 6.21], [0.21, 0.47, 1.16], [12.52, 7.54, 14.15], [12.54, 12.32, 3.29], [1.55, 10.76, 5.44], [6.95, 13.48, 12.42], [7.96, 12.71, 3.74], [11.22, 3.5, 3.64], [4.87, 10.27, 3.99], [3.79, 0.42, 14.2], [0.18, 8.09, 8.74]]}}, "density": {"method": "The volume that VASP's r²SCAN+rVV10 gave after the learned potential's quench.", "known_error": "It was about 4% under the measured density in 32 chalcogenide glasses and films.", "g_per_cm3": 5.43}, "thermal_conductivity": {"method": "Calculated by the harmonic theory of Allen and Feldman, in r²SCAN+rVV10 without spin, by our plane-wave PAW DFT code. That relaxed the cell's atoms again at its volume, to 0.003 eV/Å, and found its force constants by perturbation theory, at 300 eV and Γ. They were interpolated to 4×4×4 wavevectors, with the long-ranged forces of the Born charges. A mode's diffusivity sums its couplings to the others by the heat flux, and we gave that sum's delta function a Gaussian's standard deviation of 0.33 meV, which is four spacings of the lower half of the modes. The modes have Bose–Einstein statistics, and the structure is frozen at every temperature. Anharmonicity, the long free paths of sound waves, any electrons' heat and a film's interfaces are left out.", "known_error": "It usually reads low, and it failed its check on changes. For about 35 chalcogenide glasses and films at room temperature, it gave a median of about 0.75 of the measured value, and 0.6 to 1.15 for eight in ten. Most bulk selenides read about 0.7, as did Ge₂Sb₂Te₅, the best-measured film, while one laboratory's films and two Te-rich glasses mostly read high. It followed the changes among bulk Ge–Ga–Se glasses, but among like tellurides it did worse than assuming none. Other temperatures are unchecked, and many such glasses soften or crystallise below 600 K.", "at_300_k_w_per_m_k": 0.18, "along_x_y_and_z_at_300_k_w_per_m_k": [0.192, 0.162, 0.186], "by_temperature_w_per_m_k": {"100 K": 0.162, "150 K": 0.172, "200 K": 0.177, "250 K": 0.179, "300 K": 0.18, "400 K": 0.181, "500 K": 0.182, "600 K": 0.182}}, "dielectric_response": {"method": "Perturbation theory in r²SCAN+rVV10 by our DFT code, on one shifted k-point, with the ions' part from the harmonic modes at Γ. One soft mode can dominate that part in a cell.", "known_error": "These weren't checked against measurements, and defect levels in a quenched cell's gap can inflate them. In 99 chalcogenide cells the electronic constant was a median 6% above that of a method in VASP, and the static one 9%. In this cell, the program warned that the k-points may be too few for this response.", "electronic_dielectric_constant": 16.3, "static_dielectric_constant": 31.6, "mean_born_charges_e": {"As": -0.19, "Sb": 2.25, "Se": -2.33}}, "run_times": ["r²SCAN+rVV10 relaxation, perturbation theory with a field and Allen–Feldman sums in our DFT code (102 atoms): 1,241 s on 16 vCPUs (AMD EPYC)."]}